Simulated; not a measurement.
{"formula": "KZn2PuCl8", "space_group": "R-3", "property": "relaxed structure and formation energy", "method": {"name": "r²SCAN+rVV10", "program": "dft", "known_error": "On compounds of Pa to Cm in our tests, with or without rVV10, it missed over 50 measured formation enthalpies by 0.07 to 0.08 eV per atom and 147 volumes by 2.2% on average."}, "notes": ["A learned potential took the relaxation's first steps, and DFT finished it. No distortion of lower symmetry was looked for, except any that an order of spins or orbitals brings, so the crystal may be unstable against one.", "The values with spin–orbit coupling rest on a further run, with no atom moved and the spins started along c. All the others leave it out. With Pa to Cm we haven't tested the coupling's effect on the formation energy against measurement, and it can differ much between functionals and between programs.", "The hull is built from a list of measured and predicted phases of these elements, in the same method. Most of those were relaxed by a learned potential and then loosely by DFT, which in a few left the potential's cell as it was.", "In our tests the cohesive energies of Th to Cm missed by up to 1 eV per atom.", "The density takes Pu's mass number as 244.", "A label such as Cl1 counts that element's sites, in the structure's order.", "The formation energy is relative to bcc K, hcp Zn, distorted δ-Pu (not its usual form, antiferromagnetic in r²SCAN+rVV10, unlike the real metal) and Cl₂ molecules.", "Our list of phases has no other structure of this formula, so none was compared.", "A partly filled 5f shell has several states in r²SCAN, and a calculation can end in one that is up to 0.1 eV per atom above the lowest, with another gap and another ranking of the magnetic orders.", "The moments on plutonium are the spins alone, without the orbital moment, which opposes the spin and is usually as large or larger. The real moments on plutonium, and their order, may be quite different, or they may vanish. With five 5f electrons plutonium's real moment is about 1 μB at most, and with six it is zero, so a larger spin here doesn't mean a larger real moment.", "Plutonium has no stable isotope, so this crystal is radioactive.", "With spin–orbit coupling a gap in r²SCAN+rVV10 is usually too narrow, so it needn't be nearer the real one than the gap without.", "r²SCAN+rVV10 can choose the wrong magnetic order, or give one to a crystal that really has none."], "caution": "Some of these results are doubtful; see the notes after them.", "values": {"formation_energy_eV_per_atom": -1.888, "energy_above_hull_meV_per_atom": 63, "cohesive_energy_eV_per_atom": 3.43, "band_gap_eV": 1.07, "gap_is_direct": true, "least_direct_gap_eV": 1.07, "density_g_per_cm3": 3.64, "volume_Å3_per_atom": 26.53, "magnetic_order": "ferromagnetic", "kind_of_order_is_decided_in_this_method": false, "net_moment_μB_per_formula_unit": 5.0, "formation_energy_with_spin_orbit_eV_per_atom": -1.877, "band_gap_with_spin_orbit_eV": 0.93, "dimensions_of_bonding": 3, "is_polar": false, "nearest_neighbours_Å": {"Zn–Cl": 2.18, "Pu–Cl": 2.73, "K–Cl": 3.59}, "neighbours": {"K": "12 Cl (6 at 3.59 and 6 at 3.66 Å) [KCl₁₂ cuboctahedron]", "Zn": "4 Cl (1 at 2.18 and 3 at 2.29 Å) [ZnCl₄ tetrahedron]", "Pu": "6 Cl at 2.73 Å [PuCl₆ octahedron]", "Cl1": "1 Zn at 2.18 Å and 3 K at 3.66 Å", "Cl2": "1 Zn at 2.29 Å, 1 Pu at 2.73 Å and 1 K at 3.59 Å"}, "lowest_mixture_of_other_formulas": [{"formula": "ZnCl2", "space_group": "P4_2/nmc", "share_of_atoms": 0.5, "formation_energy_eV_per_atom": -1.424, "structure_is_from": "the Materials Project"}, {"formula": "K2PuCl5", "space_group": "Pnma", "share_of_atoms": 0.333, "formation_energy_eV_per_atom": -2.459, "structure_is_from": "the Materials Project"}, {"formula": "PuCl3", "space_group": "P6_3/m", "share_of_atoms": 0.167, "formation_energy_eV_per_atom": -2.514, "structure_is_from": "the Materials Project"}], "energy_above_that_mixture_meV_per_atom": 63}, "structure": {"cell": {"a": 6.332, "c": 27.511}, "sites": [["K", "3a", 0, 0, 0], ["Zn", "6c", 0, 0, 0.2564], ["Pu", "3b", 0, 0, 0.5], ["Cl", "6c", 0, 0, 0.3356], ["Cl", "18f", 0.0088, 0.3206, 0.8918]], "relaxed_in": "r²SCAN+rVV10", "before_relaxation": {"source": "a calculated one from the Alexandria database", "space_group": "R-3", "cell": {"a": 6.467, "c": 29.788}, "sites": [["K", "3a", 0, 0, 0], ["Zn", "6c", 0, 0, 0.2513], ["Pu", "3b", 0, 0, 0.5], ["Cl", "6c", 0, 0, 0.3252], ["Cl", "18f", 0.0009, 0.3293, 0.8893]]}}, "notes_on_the_results": {"notes": ["The lowest orders that were compared lie within 1 meV per magnetic atom of each other, so in this method the crystal would order only below about 10 K, if at all, unless other pairs of spins couple more strongly.", "Through its 4 Cl, Zn shares corners with 3 Pu. Through its 6 Cl, Pu shares corners with 6 Zn. That count leaves out K.", "The magnetic order is undecided, since the lowest states are too close to rank with confidence.", "A distortion to a lower symmetry strains the crystal by up to 0.3% and shifts atoms by up to 0.01 Å, which is averaged out in the structure that is given. Before that averaging, Pu has 6 Cl (4 at 2.72 and 2 at 2.75 Å).", "The band gap is direct, at the zone-boundary point k = (0.5, 0, 0.5). Both edges of the gap belong to the majority spin. The valence bands are as high at the zone-boundary point k = (0, 0.5, 1), to within 0.01 eV. r²SCAN puts the filled 5f levels of plutonium too high and the empty ones too low, so the real gap may be much wider than r²SCAN's, as it was by 1.5 to 2 eV in our tests of three dioxides. Here k is in the reciprocal axes of the conventional cell."]}, "run_times": {"relaxation_and_ground_state": ["The learned potential PET-OMat, first guess at the structure, which DFT may not use (12 atoms): 12 s on 4 vCPUs (AMD EPYC).", "r²SCAN+rVV10 single point, 4 runs (12 atoms, spin-polarised): from 34 s (49 k-points, light settings) to 86 s (32 k-points) on 4 vCPUs (Intel Xeon), summing to 3.5 min.", "r²SCAN+rVV10 single point, 13 runs (spin-polarised): from 18 s (12 atoms, 4×4×4 k-mesh, light settings) to 3.3 min (24 atoms, 64 k-points, light settings) on 16 vCPUs (Intel Xeon), summing to 14 min.", "r²SCAN+rVV10 relaxation, 5 runs (spin-polarised): from 84 s (12 atoms, 200 k-points, 2 steps) to 17 min (24 atoms, 100 k-points, 6 steps) on 16 vCPUs (Intel Xeon), summing to 36 min.", "r²SCAN+rVV10 single point with band energies, 3 runs (12 atoms, spin-polarised): from 73 s (24 k-points, bands at 17 k-points) to 3.3 min (140 k-points, bands at 157 k-points) on 16 vCPUs (Intel Xeon), summing to 6.9 min.", "r²SCAN+rVV10+SOC single point with band energies, 2 runs (12 atoms, 24 k-points): 5.9 min (bands at 17 k-points) and 10 min (with a search for the band edges over many further k-points) on 16 vCPUs (Intel Xeon).", "Together these used 20 vCPU-hours."]}}